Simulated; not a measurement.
{"case": "As in place of Si at the interface of MoSi₂(110) on Si(111)", "method": "The results below are calculated by density functional theory, and not measured. Each follows the name of its functional. The learned potential PET-MAD relaxed 265 starting structures. From its lowest and displacements of the best, r²SCAN in our DFT code (PAW, 500 eV, Gaussian smearing of 0.1 eV) relaxed 28 to 0.02 eV/Å on a shifted 3×3 k-mesh, and gave the listed sites' values on 6×6. The slab has a dipole correction. Its two ends are held, at the distance that PET-MAD's relaxation or else the clean cell gave, unless r²SCAN's stress across it was over 0.3 GPa and so reset that. HSE06, also in our DFT code, ran on the whole cell at r²SCAN's structures. Its value is its difference from r²SCAN on 4×4, added to r²SCAN's. Taking that on 3×3 instead moves the energies and shifts that are given by up to 0.01 eV. For 5 of HSE06's sites our DFT code warned that a state with a gap or unpaired electrons might lie lower, which wasn't pursued. Band edges are the bulk crystal's in the same functional, placed in the cell by the potential at its atoms. For the lower density, only each region's lowest site, and any undistorted rival of a distorted one, were relaxed again by r²SCAN in a wider cell, with spin where they had it and values on 3×3. The meshes leave a change of under about 0.03 eV between the densities unresolved. A site has spin only where a moment is given. Nothing has spin–orbit coupling.", "check_against_measurements": "This method failed its check against measurements: r²SCAN missed 14 segregation and partition energies at silicides and germanides by 0.46 eV (root mean square), against 0.28 eV for guessing zero, though nearly all of those rest on one study each and about half weren't at equilibrium. Its shifts at the lowest site missed 22 measured changes in the effective barrier, mostly at unknown densities of dopant, by 0.26 eV, against 0.29 eV for guessing no change, and had the right sign for only 11 of the 15 that were 0.1 eV or more. No measurement tested the segregation energy from the semiconductor's interior, which site is lowest, the barriers themselves, or any value in HSE06 or at the lower density.", "numerical_checks": "In 24 cases at contacts, r²SCAN single points in VASP came within 0.08 eV of our DFT code's for one segregation energy each and any shift, and a finer k-mesh moved those by up to 0.04 eV. A longer search found no lower site for that energy but for a form of Se in Si that only a dense sheet can take. A slab thinner by a fifth moved four dopants' energies at one contact by up to 0.07 eV from the semiconductor's interior and 0.13 eV from the metal's.", "limits": "This is one ordered interface at 0 K, with one dopant atom in each cell. It has no steps, dislocations, vacancies, clusters or second phases, which can dominate a real sample, and nothing tests whether so much of the dopant would dissolve.", "interface": "Calculated figures here are r²SCAN's, unless another method is named. MoSi₂ (C11b, space group I4/mmm, with a = 3.20 and c = 7.82 Å before straining) is laid with its (110) face on Si(111), and its [0 0 1] direction along the semiconductor's [1 −1 0]. The semiconductor has r²SCAN's own lattice, and the contact is strained to fit it, by −1.5% along that direction and −1.8% across it. That leaves it under a mean compression of 7.0 GPa, which a relaxed film lacks. That stress raises a dopant's energy inside the contact by about 0.22 eV for each 5 Å³ that it adds, and does the opposite for one that shrinks the crystal. This orientation was picked because it fits a small cell, and needn't be the one in which a real film grows. The Si ends in a plane of 4 Si. The next plane has 4 Si, and the one over it 6 Si and 3 Mo. At the interface, 4 Si lie off the contact's own sites, and are counted with it. The bonds from the semiconductor to the contact, up to 1.2 times the sum of the covalent radii, are 4 Si–Si of 2.34 to 2.37 Å. The slab has 29 Å of the semiconductor under 16 Å of the contact. The contact's far face is held on the strained crystal's sites, and is bare. Hydrogen closes every bond of the semiconductor's far face. The learned potential PET-MAD searched over where each crystal ends and how the two lie, with single atoms of Mo and Si added or removed, and r²SCAN relaxed 8 of its lowest structures. The lowest of those was taken. Short anneals with that potential then found no lower arrangement of the same atoms, and in r²SCAN another is only 0.05 eV higher. The search may have missed a lower structure, and kept only abrupt ones, so any mixing or further reaction of the two crystals is left out. The structure wasn't compared with a measured one.", "definitions": "The segregation energy is that of the cell with As on the lowest site found at the interface, less that with it on the lowest found in one side's interior, both in place of Si. It is negative where the dopant prefers the interface, which reaches from about 4.5 Å under the boundary to 4.2 Å over it. The boundary is the height at which Si, below, meets MoSi₂. The energies in sites count from that lowest site at the interface. Every cell is neutral and has one dopant, so in an interior too the dopants form a sheet. Its carriers can pass to the other side, 1 to 2 nm away, so that reference isn't a bulk crystal's at a set Fermi level. The shift is the doped cell's barrier for electrons less the clean cell's, from the electrostatic potential at the deep atoms of each side, so that it includes any band bending in the first 1 to 2 nm. The barrier for holes changes by as much the other way. A barrier lies between the Fermi level and a band edge of bulk Si, and is negative where the Fermi level is in that band. As was also tried in place of Mo or as an interstitial, with DFT only where the potential put that near the lowest. Sites that replace different atoms are compared at the chemical potentials that the crystals Si and MoSi₂ set.", "warnings": ["Some of these results are doubtful; see the notes after them."], "dopant_density_in_1e14_per_cm2": 1.95, "segregation_energy_eV": {"from the interior of Si": {"r2SCAN": -0.57, "HSE06": -0.61}, "from the interior of MoSi₂": {"r2SCAN": -1.21, "HSE06": -1.14}}, "electron_barrier_shift_eV": {"r2SCAN": -0.15, "HSE06": -0.21}, "lowest_site_at_the_interface": {"relaxed_in": "r2SCAN", "place": "the first atomic layer of MoSi₂", "sort": "in place of Si", "height_over_the_boundary_A": 0.9, "neighbours": "1 Si at 2.37 Å and 1 Mo at 2.57 Å", "replaces_atom": 78}, "partition_energy_eV": {"inside MoSi₂ less inside Si": {"r2SCAN": 0.65, "HSE06": 0.53}}, "barriers_eV": {"r2SCAN": {"clean": {"for electrons": 0.31, "for holes": 0.47}, "doped": {"for electrons": 0.16, "for holes": 0.62}}, "HSE06": {"clean": {"for electrons": 0.44, "for holes": 0.71}, "doped": {"for electrons": 0.23, "for holes": 0.92}}}, "at_a_lower_density_in_r2SCAN": {"dopant_density_in_1e14_per_cm2": 0.49, "segregation_energy_eV": {"from the interior of Si": -0.61, "from the interior of MoSi₂": -1.2}, "electron_barrier_shift_eV": -0.06, "neighbours_at_the_interface": "1 Si at 2.36 Å and 1 Mo at 2.57 Å"}, "sites": [{"relaxed_in": "r2SCAN", "place": "the interior of Si", "sort": "in place of Si", "height_over_the_boundary_A": -14.5, "neighbours": "4 Si at 2.43 to 2.45 Å", "replaces_atom": 36, "counts_as_the_interface": false, "energy_eV": {"r2SCAN": 0.57, "HSE06": 0.61}, "raises_the_upper_ends_levels_against_the_lowers_by_eV": {"r2SCAN": 0.38}}, {"relaxed_in": "r2SCAN", "place": "the sixth atomic layer of Si", "sort": "in place of Si", "height_over_the_boundary_A": -8.2, "neighbours": "4 Si at 2.42 to 2.44 Å", "replaces_atom": 58, "counts_as_the_interface": false, "energy_eV": {"r2SCAN": 0.55}, "raises_the_upper_ends_levels_against_the_lowers_by_eV": {"r2SCAN": 0.33}}, {"relaxed_in": "r2SCAN", "place": "the third atomic layer of Si", "sort": "in place of Si", "height_over_the_boundary_A": -4.3, "neighbours": "4 Si at 2.42 to 2.44 Å", "replaces_atom": 80, "counts_as_the_interface": true, "energy_eV": {"r2SCAN": 0.47, "HSE06": 0.49}, "electron_barrier_shift_eV": {"r2SCAN": -0.3, "HSE06": -0.41}}, {"relaxed_in": "r2SCAN", "place": "the first atomic layer of Si", "sort": "in place of Si", "height_over_the_boundary_A": -1.1, "neighbours": "4 Si at 2.41 to 2.54 Å", "replaces_atom": 77, "counts_as_the_interface": true, "energy_eV": {"r2SCAN": 0.14}, "electron_barrier_shift_eV": {"r2SCAN": -0.29}}, {"relaxed_in": "r2SCAN", "place": "the first atomic layer of MoSi₂", "sort": "in place of Si", "height_over_the_boundary_A": 0.9, "neighbours": "1 Si at 2.34 Å and 1 Mo at 2.56 Å", "replaces_atom": 78, "moved_off_that_site_A": 1.2, "counts_as_the_interface": true, "energy_eV": {"r2SCAN": 0.11}, "electron_barrier_shift_eV": {"r2SCAN": -0.16}}, {"relaxed_in": "r2SCAN", "place": "the first atomic layer of MoSi₂", "sort": "in place of Si", "height_over_the_boundary_A": 0.9, "neighbours": "1 Si at 2.37 Å and 1 Mo at 2.57 Å", "replaces_atom": 78, "counts_as_the_interface": true, "energy_eV": {"r2SCAN": 0.0, "HSE06": 0.0}, "electron_barrier_shift_eV": {"r2SCAN": -0.15, "HSE06": -0.21}}, {"relaxed_in": "r2SCAN", "place": "the first atomic layer of MoSi₂", "sort": "in place of Si", "height_over_the_boundary_A": 1.1, "neighbours": "3 Si at 2.36 to 2.42 Å and 2 Mo at 2.77 to 3.11 Å", "replaces_atom": 83, "moved_off_that_site_A": 0.4, "largest_move_of_another_atom_A": 1.0, "counts_as_the_interface": true, "energy_eV": {"r2SCAN": 0.16}, "electron_barrier_shift_eV": {"r2SCAN": -0.05}}, {"relaxed_in": "r2SCAN", "place": "the first atomic layer of MoSi₂", "sort": "in place of Si", "height_over_the_boundary_A": 1.2, "neighbours": "3 Si at 2.36 to 2.42 Å and 2 Mo at 2.80 to 2.96 Å", "replaces_atom": 73, "counts_as_the_interface": true, "energy_eV": {"r2SCAN": 0.04, "HSE06": 0.05}, "electron_barrier_shift_eV": {"r2SCAN": -0.22, "HSE06": -0.31}}, {"relaxed_in": "r2SCAN", "place": "the interior of MoSi₂", "sort": "in place of Si", "height_over_the_boundary_A": 7.6, "neighbours": "5 Mo at 2.56 to 2.61 Å and 2 Si at 2.61 to 2.62 Å", "replaces_atom": 105, "counts_as_the_interface": false, "energy_eV": {"r2SCAN": 1.21, "HSE06": 1.14}, "raises_the_upper_ends_levels_against_the_lowers_by_eV": {"r2SCAN": 0.12}}, {"relaxed_in": "r2SCAN", "place": "the interior of MoSi₂", "sort": "in place of Si", "height_over_the_boundary_A": 9.9, "neighbours": "5 Mo at 2.55 to 2.61 Å and 1 Si at 2.60 Å", "replaces_atom": 129, "counts_as_the_interface": false, "energy_eV": {"r2SCAN": 1.23}}], "change_in_an_electrons_potential_energy": {"about": "In r²SCAN, with the dopant on that lowest site: the median over the other atoms in slices of 4 Å, against the deep atoms of Si.", "height_over_the_boundary_A": [-30, -27, -23, -18, -14, -10, -6, -2, 3, 6, 10, 13, 17], "eV": [0.0, 0.0, 0.0, 0.0, 0.0, 0.0, 0.0, -0.01, -0.01, 0.07, 0.12, 0.16, 0.17]}, "structures": {"about": "Cartesian positions in Å, both relaxed in r²SCAN. The doped one has the lowest site at the interface, and began from PET-MAD's relaxed structure. Atoms count from 1.", "cell": [[7.6993, 0.0, 0.0], [-3.8496, 6.6678, 0.0], [0.0, 0.0, 61.3805]], "boundary_z": 38.17, "held_atoms": [1, 2, 8, 9, 15, 16, 22, 23, 29, 30, 31, 32, 122, 123, 124, 125, 126, 127, 134, 135, 136, 137, 138, 139, 146, 147, 148, 149, 150, 151], "clean": ["Si -1.913 3.330 7.995", "Si 0.012 4.442 8.755", "Si 0.013 4.442 11.109", "Si 1.937 5.554 11.895", "Si 1.938 5.554 14.252", "Si -3.837 6.665 15.038", "Si -3.837 6.665 17.395", "Si -3.837 6.664 7.995", "Si 1.937 1.108 8.755", "Si 1.938 1.108 11.109", "Si 3.862 2.220 11.895", "Si 3.862 2.220 14.252", "Si -1.913 3.331 15.038", "Si -1.912 3.331 17.395", "Si 1.937 3.331 7.995", "Si 3.862 4.442 8.755", "Si 3.862 4.442 11.109", "Si -1.912 5.553 11.896", "Si -1.912 5.554 14.252", "Si 0.012 6.665 15.037", "Si 0.013 6.665 17.394", "Si 0.012 6.664 7.995", "Si 5.787 1.108 8.755", "Si 5.787 1.108 11.109", "Si 0.012 2.220 11.896", "Si 0.013 2.220 14.252", "Si 1.937 3.331 15.037", "Si 1.938 3.332 17.394", "H -1.912 3.331 6.500", "H -3.838 6.665 6.500", "H 1.937 3.331 6.500", "H 0.012 6.664 6.500", "Si 1.937 1.109 18.180", "Si 1.937 1.109 20.537", "Si 3.861 2.221 21.324", "Si 3.861 2.221 23.682", "Si -1.913 3.333 24.465", "Si -1.913 3.332 26.822", "Si 0.010 4.443 27.612", "Si 0.007 4.442 29.970", "Si 1.933 5.554 30.750", "Si 0.013 4.443 18.180", "Si 0.013 4.444 20.537", "Si 1.937 5.555 21.326", "Si 1.937 5.555 23.684", "Si -3.836 6.668 24.465", "Si -3.834 6.669 26.821", "Si 1.937 1.111 27.620", "Si 1.939 1.112 29.983", "Si 3.874 2.230 30.744", "Si 5.786 1.109 18.181", "Si 5.787 1.109 20.539", "Si 0.012 2.221 21.322", "Si 0.012 2.222 23.679", "Si 1.936 3.332 24.469", "Si 1.935 3.332 26.827", "Si 3.861 4.447 27.604", "Si 3.860 4.449 29.958", "Si -1.918 5.552 30.759", "Si 3.862 4.443 18.181", "Si 3.862 4.443 20.538", "Si -1.912 5.555 21.322", "Si -1.912 5.555 23.679", "Si 0.010 6.666 24.469", "Si 0.010 6.666 26.826", "Si 5.788 1.109 27.604", "Si 5.788 1.107 29.958", "Si 0.004 2.220 30.759", "Si 1.926 5.549 33.108", "Si 3.847 6.659 33.900", "Si 3.828 6.648 36.260", "Si 1.901 1.090 37.035", "Si 1.814 1.041 39.370", "Si 3.888 2.237 33.097", "Si -1.900 3.342 33.954", "Si -1.870 3.360 36.341", "Si 0.089 4.489 37.022", "Si 0.839 4.923 39.224", "Si -1.922 5.551 33.118", "Si 3.850 0.017 33.863", "Si 3.852 0.022 36.209", "Si 5.766 1.119 37.038", "Si 5.551 0.653 39.332", "Si 0.002 2.217 33.118", "Si 1.945 3.314 33.862", "Si 1.949 3.313 36.208", "Si 3.854 4.425 37.037", "Si 3.348 4.470 39.333", "Mo 3.651 2.101 41.125", "Si 0.976 6.480 41.372", "Si 2.255 4.263 41.372", "Mo 5.531 3.187 43.516", "Si 6.825 0.958 43.441", "Si 4.248 5.422 43.442", "Mo -0.229 4.306 45.781", "Si 1.061 2.067 45.776", "Si -1.523 6.543 45.776", "Mo -0.219 4.312 41.411", "Si 0.972 2.150 41.175", "Si -1.497 6.425 41.176", "Mo 1.708 5.424 43.544", "Si 3.007 3.172 43.493", "Si 4.256 1.008 43.493", "Mo 3.632 6.535 45.767", "Si 4.909 4.299 45.766", "Si 6.182 2.091 45.766", "Mo 3.594 6.514 41.117", "Si 4.988 4.286 41.163", "Si 6.212 2.166 41.162", "Mo 1.692 0.970 43.429", "Si -0.880 5.413 43.540", "Si 0.402 3.188 43.540", "Mo 3.610 2.077 45.772", "Si 1.062 6.522 45.786", "Si 2.334 4.316 45.786", "Mo 1.698 5.418 48.053", "Si 2.986 3.185 48.056", "Si 4.257 0.983 48.056", "Mo 3.622 6.529 50.330", "Si 4.912 4.296 50.329", "Si 6.182 2.094 50.328", "Mo 1.698 0.973 52.604", "Si -0.863 5.409 52.604", "Si 0.409 3.205 52.604", "Mo 3.623 2.084 54.880", "Si 1.062 6.520 54.880", "Si 2.334 4.316 54.880", "Mo 1.697 0.973 48.056", "Si -0.865 5.408 48.056", "Si 0.407 3.204 48.056", "Mo 3.623 2.084 50.331", "Si 1.063 6.519 50.331", "Si 2.333 4.317 50.331", "Mo 5.548 3.196 52.604", "Si 6.837 0.963 52.604", "Si 4.259 5.428 52.604", "Mo -0.227 4.307 54.880", "Si 1.062 2.075 54.880", "Si -1.516 6.539 54.880", "Mo 5.544 3.194 48.049", "Si 6.837 0.962 48.048", "Si 4.257 5.429 48.048", "Mo -0.227 4.307 50.329", "Si 1.062 2.073 50.331", "Si -1.517 6.540 50.331", "Mo 1.698 5.418 52.604", "Si 2.987 3.186 52.604", "Si 4.259 0.983 52.604", "Mo 3.623 6.529 54.880", "Si 4.912 4.297 54.880", "Si 6.184 2.094 54.880"], "doped": ["Si -1.913 3.330 7.929", "Si 0.012 4.442 8.689", "Si 0.005 4.437 11.044", "Si 1.929 5.548 11.832", "Si 1.923 5.545 14.189", "Si -3.853 6.656 14.976", "Si -3.859 6.652 17.334", "Si -3.837 6.664 7.929", "Si 1.937 1.108 8.689", "Si 1.930 1.103 11.044", "Si 3.853 2.215 11.832", "Si 3.848 2.211 14.189", "Si -1.928 3.322 14.976", "Si -1.934 3.318 17.334", "Si 1.937 3.331 7.929", "Si 3.862 4.442 8.689", "Si 3.855 4.437 11.044", "Si -1.921 5.548 11.832", "Si -1.927 5.545 14.189", "Si -0.003 6.656 14.975", "Si -0.009 6.653 17.333", "Si 0.012 6.664 7.929", "Si 5.787 1.108 8.689", "Si 5.779 1.104 11.044", "Si 0.004 2.214 11.832", "Si -0.002 2.211 14.189", "Si 1.922 3.322 14.975", "Si 1.916 3.318 17.333", "H -1.912 3.331 6.434", "H -3.838 6.665 6.434", "H 1.937 3.331 6.434", "H 0.012 6.664 6.434", "Si 1.914 1.096 18.120", "Si 1.908 1.092 20.478", "Si 3.831 2.203 21.267", "Si 3.824 2.199 23.626", "Si -1.950 3.311 24.410", "Si -1.957 3.307 26.768", "Si -0.036 4.417 27.563", "Si -0.044 4.413 29.925", "Si 1.884 5.526 30.702", "Si -0.010 4.430 18.119", "Si -0.016 4.426 20.477", "Si 1.906 5.537 21.267", "Si 1.900 5.533 23.626", "Si -3.874 6.645 24.405", "Si -3.879 6.643 26.761", "Si 1.890 1.084 27.562", "Si 1.883 1.081 29.924", "Si 3.819 2.198 30.677", "Si 5.763 1.095 18.121", "Si 5.757 1.092 20.479", "Si -0.018 2.204 21.264", "Si -0.025 2.200 23.621", "Si 1.897 3.310 24.413", "Si 1.890 3.307 26.772", "Si 3.815 4.422 27.547", "Si 3.808 4.420 29.902", "Si -1.974 5.523 30.710", "Si 3.839 4.429 18.121", "Si 3.832 4.426 20.480", "Si -1.943 5.537 21.264", "Si -1.949 5.533 23.621", "Si -0.027 6.644 24.413", "Si -0.034 6.640 26.772", "Si 5.743 1.082 27.548", "Si 5.738 1.076 29.903", "Si -0.048 2.188 30.710", "Si 1.872 5.519 33.061", "Si 3.789 6.627 33.874", "Si 3.763 6.612 36.245", "Si 1.844 1.058 37.004", "Si 1.811 1.042 39.351", "Si 3.823 2.201 33.025", "Si -1.972 3.302 33.885", "Si -1.986 3.294 36.266", "Si -0.026 4.426 36.887", "As 0.765 4.885 39.075", "Si -1.984 5.520 33.072", "Si 3.792 -0.013 33.806", "Si 3.782 -0.012 36.152", "Si 5.691 1.069 37.023", "Si 5.476 0.750 39.355", "Si -0.057 2.180 33.072", "Si 1.889 3.280 33.807", "Si 1.883 3.271 36.154", "Si 3.773 4.386 37.022", "Si 3.396 4.363 39.355", "Mo 3.660 2.107 41.093", "Si 0.999 6.494 41.400", "Si 2.277 4.278 41.398", "Mo 5.545 3.196 43.498", "Si 6.835 0.966 43.436", "Si 4.258 5.428 43.436", "Mo -0.223 4.311 45.774", "Si 1.068 2.072 45.779", "Si -1.517 6.548 45.778", "Mo -0.202 4.324 41.391", "Si 0.990 2.148 41.178", "Si -1.491 6.446 41.180", "Mo 1.716 5.430 43.548", "Si 3.015 3.179 43.496", "Si 4.264 1.013 43.498", "Mo 3.640 6.541 45.760", "Si 4.916 4.304 45.764", "Si 6.190 2.097 45.765", "Mo 3.579 6.508 41.106", "Si 5.011 4.303 41.151", "Si 6.234 2.180 41.154", "Mo 1.701 0.977 43.413", "Si -0.872 5.417 43.537", "Si 0.410 3.196 43.536", "Mo 3.618 2.083 45.766", "Si 1.068 6.529 45.788", "Si 2.344 4.320 45.788", "Mo 1.703 5.422 48.050", "Si 2.991 3.189 48.057", "Si 4.262 0.986 48.057", "Mo 3.625 6.531 50.328", "Si 4.914 4.298 50.328", "Si 6.185 2.097 50.328", "Mo 1.698 0.973 52.604", "Si -0.863 5.409 52.604", "Si 0.409 3.205 52.604", "Mo 3.623 2.084 54.881", "Si 1.062 6.520 54.881", "Si 2.334 4.316 54.881", "Mo 1.703 0.977 48.054", "Si -0.860 5.412 48.055", "Si 0.412 3.207 48.056", "Mo 3.625 2.086 50.330", "Si 1.065 6.521 50.331", "Si 2.336 4.320 50.332", "Mo 5.548 3.196 52.604", "Si 6.837 0.963 52.604", "Si 4.259 5.428 52.604", "Mo -0.227 4.307 54.881", "Si 1.062 2.075 54.881", "Si -1.516 6.539 54.881", "Mo 5.549 3.198 48.045", "Si 6.843 0.966 48.047", "Si 4.263 5.433 48.048", "Mo -0.225 4.309 50.327", "Si 1.065 2.075 50.331", "Si -1.515 6.542 50.331", "Mo 1.698 5.418 52.604", "Si 2.987 3.186 52.604", "Si 4.259 0.983 52.604", "Mo 3.623 6.529 54.881", "Si 4.912 4.297 54.881", "Si 6.184 2.094 54.881"]}, "notes_on_the_results": {"warnings": ["On some of the other sites r²SCAN's Fermi level reaches a band edge, which limits their shifts.", "In r²SCAN the fit leaves MoSi₂ under a mean pressure of 7.0 GPa, which can move a misfitting dopant's energy there by tenths of an eV from a relaxed film's."]}, "run_times": ["r²SCAN relaxation in our DFT code, 32 runs (151 to 152 atoms): 161 to 373 s each on 16 vCPUs (AMD EPYC).", "search of the dopant's sites with the learned potential PET-MAD (151 atoms): 673 s on 16 vCPUs (AMD EPYC).", "r²SCAN single point in our DFT code, 27 runs (2 to 151 atoms): 3 to 1,152 s each on 16 vCPUs (AMD EPYC).", "HSE06 single point in our DFT code, 12 runs (151 atoms): 229 to 497 s each on 32 vCPUs (AMD EPYC).", "r²SCAN relaxation in our DFT code, 4 runs (604 atoms): 1,028 to 2,162 s each on 60 vCPUs (AMD EPYC, Intel Xeon).", "r²SCAN single point in our DFT code, 4 runs (604 atoms): 252 to 1,411 s each on 60 vCPUs (AMD EPYC, Intel Xeon).", "r²SCAN band edges of a bulk crystal in our DFT code, 2 runs (2 atoms): 5 s each on 16 vCPUs (AMD EPYC).", "HSE06 band edges of a bulk crystal in our DFT code (2 atoms): 7 s on 16 vCPUs (AMD EPYC)."]}